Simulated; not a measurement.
{"formula": "MnP4", "space_group": "Cc", "property": "Raman spectrum", "method": {"name": "harmonic modes at Γ, from force constants, Born charges and Raman tensors by perturbation theory in r²SCAN, with Placzek's formula for a powder's areas at 532 nm and 300 K, off resonance", "program": "The DFT code, with our own scripts for the modes, their symmetries and their areas", "known_error": "In our tests on 40 insulators, half of 110 measured Raman lines were met within 1.4%, and nine in ten within 7%; the line of largest area was the one that is measured strongest in 8 of 10 crystals (whose spectra we took from memory), and no efficiency was set against a measured one."}, "notes": ["Strongest means of largest area. Widths aren't calculated, and a narrow line may stand taller.", "Only a few kinds of bond are examined in naming a mode's motion, so it may also stretch others.", "Polar modes are given at their transverse frequencies, with only the Raman area that is scattered within about 15 cm⁻¹ of those. Their longitudinal and oblique waves scatter at other frequencies, and are left out of the lines, the total and the shares.", "Stability away from Γ wasn't calculated."], "caution": "Some of these results are doubtful; see the notes after them.", "structure": {"cell": {"a": 5.096, "b": 10.503, "c": 10.859, "beta": 93.82}, "sites": [["Mn", "4a", 0, 0.1, 0], ["Mn", "4a", 0.2184, 0.2278, 0.2217], ["P", "4a", 0.0186, 0.1156, 0.7875], ["P", "4a", 0.0303, 0.4183, 0.7624], ["P", "4a", 0.1873, 0.4498, 0.9573], ["P", "4a", 0.1951, 0.2467, 0.4405], ["P", "4a", 0.2885, 0.0555, 0.5215], ["P", "4a", 0.3033, 0.2533, 0.021], ["P", "4a", 0.4135, 0.1199, 0.7113], ["P", "4a", 0.425, 0.4276, 0.6966]], "relaxed_in": "r²SCAN", "starting_structure": "a calculated one from the Materials Project"}, "values": {"lines_allowed_by_symmetry": 57, "strongest_line_cm-1": 374, "strongest_line_percent_of_area": 7, "strongest_line_efficiency_1e-9_per_cm_per_sr": 1400, "total_efficiency_1e-9_per_cm_per_sr": 19000, "lines": [{"frequency_cm-1": 129, "symmetry": "A″", "area_percent_of_strongest": 11, "kinetic_energy_and_motion": "P 71%, Mn 29%"}, {"frequency_cm-1": 129, "symmetry": "A′", "area_percent_of_strongest": 20, "kinetic_energy_and_motion": "P 70%, Mn 30%"}, {"frequency_cm-1": 141, "symmetry": "A″", "area_percent_of_strongest": 6, "kinetic_energy_and_motion": "P 76%, Mn 24%"}, {"frequency_cm-1": 142, "symmetry": "A′", "area_percent_of_strongest": 73, "kinetic_energy_and_motion": "P 78%, Mn 22%"}, {"frequency_cm-1": 173, "symmetry": "A′", "area_percent_of_strongest": 20, "kinetic_energy_and_motion": "P 75%, Mn 25%"}, {"frequency_cm-1": 191, "symmetry": "A″", "area_percent_of_strongest": "<1", "kinetic_energy_and_motion": "P 81%, Mn 19%"}, {"frequency_cm-1": 228, "symmetry": "A″", "area_percent_of_strongest": 13, "kinetic_energy_and_motion": "P 67%, Mn 33%"}, {"frequency_cm-1": 231, "symmetry": "A″", "area_percent_of_strongest": 1, "kinetic_energy_and_motion": "P 89%"}, {"frequency_cm-1": 239, "symmetry": "A′", "area_percent_of_strongest": 16, "kinetic_energy_and_motion": "P 87%"}, {"frequency_cm-1": 244, "symmetry": "A″", "area_percent_of_strongest": 8, "kinetic_energy_and_motion": "P 76%, Mn 24%"}, {"frequency_cm-1": 252, "symmetry": "A′", "area_percent_of_strongest": 4, "kinetic_energy_and_motion": "P 83%, Mn 17%"}, {"frequency_cm-1": 255, "symmetry": "A″", "area_percent_of_strongest": "<1", "kinetic_energy_and_motion": "P 64%, Mn 36%"}, {"frequency_cm-1": 270, "symmetry": "A′", "area_percent_of_strongest": 5, "kinetic_energy_and_motion": "P 93%"}, {"frequency_cm-1": 286, "symmetry": "A″", "area_percent_of_strongest": 25, "kinetic_energy_and_motion": "P 79%, Mn 21%"}, {"frequency_cm-1": 290, "symmetry": "A″", "area_percent_of_strongest": 6, "kinetic_energy_and_motion": "P 87%"}, {"frequency_cm-1": 295, "symmetry": "A′", "area_percent_of_strongest": 6, "kinetic_energy_and_motion": "P 92%"}, {"frequency_cm-1": 299, "symmetry": "A″", "area_percent_of_strongest": 1, "kinetic_energy_and_motion": "P 87%"}, {"frequency_cm-1": 305, "symmetry": "A′", "area_percent_of_strongest": 27, "kinetic_energy_and_motion": "P 80%, Mn 20%"}, {"frequency_cm-1": 314, "symmetry": "A″", "area_percent_of_strongest": 8, "kinetic_energy_and_motion": "P 97%"}, {"frequency_cm-1": 316, "symmetry": "A′", "area_percent_of_strongest": 22, "kinetic_energy_and_motion": "P 80%, Mn 20%"}, {"frequency_cm-1": 318, "symmetry": "A″", "area_percent_of_strongest": 3, "kinetic_energy_and_motion": "P 85%, Mn 15%"}, {"frequency_cm-1": 319, "symmetry": "A′", "area_percent_of_strongest": 3, "kinetic_energy_and_motion": "P 85%"}, {"frequency_cm-1": 326, "symmetry": "A′", "area_percent_of_strongest": 22, "kinetic_energy_and_motion": "P 62%, Mn 38%; stretches Mn–P"}, {"frequency_cm-1": 328, "symmetry": "A″", "area_percent_of_strongest": 5, "kinetic_energy_and_motion": "P 93%; stretches Mn–P"}, {"frequency_cm-1": 331, "symmetry": "A′", "area_percent_of_strongest": 12, "kinetic_energy_and_motion": "P 79%, Mn 21%; stretches Mn–P"}, {"frequency_cm-1": 340, "symmetry": "A″", "area_percent_of_strongest": 2, "kinetic_energy_and_motion": "Mn 52%, P 48%; stretches Mn–P"}, {"frequency_cm-1": 343, "symmetry": "A′", "area_percent_of_strongest": 13, "kinetic_energy_and_motion": "P 50%, Mn 50%; stretches Mn–P"}, {"frequency_cm-1": 345, "symmetry": "A′", "area_percent_of_strongest": 25, "kinetic_energy_and_motion": "P 55%, Mn 45%; stretches Mn–P"}, {"frequency_cm-1": 351, "symmetry": "A″", "area_percent_of_strongest": 43, "kinetic_energy_and_motion": "Mn 51%, P 49%; stretches Mn–P"}, {"frequency_cm-1": 354, "symmetry": "A″", "area_percent_of_strongest": 31, "kinetic_energy_and_motion": "Mn 57%, P 43%; stretches Mn–P"}, {"frequency_cm-1": 358, "symmetry": "A′", "area_percent_of_strongest": 95, "kinetic_energy_and_motion": "Mn 60%, P 40%; stretches Mn–P"}, {"frequency_cm-1": 370, "symmetry": "A′", "area_percent_of_strongest": 47, "kinetic_energy_and_motion": "Mn 61%, P 39%; stretches Mn–P"}, {"frequency_cm-1": 370, "symmetry": "A″", "area_percent_of_strongest": 33, "kinetic_energy_and_motion": "P 55%, Mn 45%; stretches Mn–P"}, {"frequency_cm-1": 374, "symmetry": "A′", "area_percent_of_strongest": 100, "kinetic_energy_and_motion": "P 51%, Mn 49%; stretches Mn–P"}, {"frequency_cm-1": 401, "symmetry": "A″", "area_percent_of_strongest": 34, "kinetic_energy_and_motion": "P 63%, Mn 37%; stretches Mn–P"}, {"frequency_cm-1": 413, "symmetry": "A″", "area_percent_of_strongest": 15, "kinetic_energy_and_motion": "P 65%, Mn 35%; stretches Mn–P"}, {"frequency_cm-1": 415, "symmetry": "A′", "area_percent_of_strongest": 24, "kinetic_energy_and_motion": "P 95%"}, {"frequency_cm-1": 421, "symmetry": "A″", "area_percent_of_strongest": 20, "kinetic_energy_and_motion": "P 94%; stretches P–P"}, {"frequency_cm-1": 423, "symmetry": "A′", "area_percent_of_strongest": 56, "kinetic_energy_and_motion": "P 97%; stretches P–P"}, {"frequency_cm-1": 431, "symmetry": "A′", "area_percent_of_strongest": 37, "kinetic_energy_and_motion": "P 98%; stretches P–P"}, {"frequency_cm-1": 433, "symmetry": "A″", "area_percent_of_strongest": "<1", "kinetic_energy_and_motion": "P 98%; stretches P–P"}, {"frequency_cm-1": 437, "symmetry": "A″", "area_percent_of_strongest": 21, "kinetic_energy_and_motion": "P 99%; stretches P–P"}, {"frequency_cm-1": 442, "symmetry": "A″", "area_percent_of_strongest": 10, "kinetic_energy_and_motion": "P 95%; stretches P–P"}, {"frequency_cm-1": 442, "symmetry": "A′", "area_percent_of_strongest": 14, "kinetic_energy_and_motion": "P 95%; stretches P–P"}, {"frequency_cm-1": 444, "symmetry": "A′", "area_percent_of_strongest": 9, "kinetic_energy_and_motion": "P 96%; stretches P–P"}, {"frequency_cm-1": 453, "symmetry": "A′", "area_percent_of_strongest": 16, "kinetic_energy_and_motion": "P 99%; stretches P–P"}, {"frequency_cm-1": 456, "symmetry": "A″", "area_percent_of_strongest": 42, "kinetic_energy_and_motion": "P 94%; stretches P–P"}, {"frequency_cm-1": 459, "symmetry": "A′", "area_percent_of_strongest": 26, "kinetic_energy_and_motion": "P 96%; stretches P–P"}, {"frequency_cm-1": 462, "symmetry": "A″", "area_percent_of_strongest": 10, "kinetic_energy_and_motion": "P 98%; stretches P–P"}, {"frequency_cm-1": 466, "symmetry": "A′", "area_percent_of_strongest": 14, "kinetic_energy_and_motion": "P 94%; stretches P–P and Mn–P"}, {"frequency_cm-1": 476, "symmetry": "A″", "area_percent_of_strongest": 19, "kinetic_energy_and_motion": "P 87%; stretches Mn–P and P–P"}, {"frequency_cm-1": 479, "symmetry": "A′", "area_percent_of_strongest": 61, "kinetic_energy_and_motion": "P 98%; stretches P–P"}, {"frequency_cm-1": 491, "symmetry": "A″", "area_percent_of_strongest": 85, "kinetic_energy_and_motion": "P 98%; stretches P–P"}, {"frequency_cm-1": 508, "symmetry": "A′", "area_percent_of_strongest": 55, "kinetic_energy_and_motion": "P 96%; stretches P–P and Mn–P"}, {"frequency_cm-1": 517, "symmetry": "A″", "area_percent_of_strongest": 6, "kinetic_energy_and_motion": "P 98%; stretches P–P and Mn–P"}, {"frequency_cm-1": 527, "symmetry": "A″", "area_percent_of_strongest": 23, "kinetic_energy_and_motion": "P 96%; stretches P–P and Mn–P"}, {"frequency_cm-1": 536, "symmetry": "A′", "area_percent_of_strongest": 52, "kinetic_energy_and_motion": "P 99%; stretches P–P and Mn–P"}], "optical_modes_by_where_symmetry_allows_them": {"Raman and infrared": "28A′ + 29A″"}, "mean_electronic_permittivity": 16.89}, "ground_state": {"method": "r²SCAN", "program": "dft", "energy_above_hull_meV_per_atom": 0, "magnetic_order": "none"}, "notes_on_the_results": {"notes": ["The line at 358 cm⁻¹ is 95% as strong as the strongest, so a small error could make them change places.", "In the vibration at 374 cm⁻¹, with the largest move of an atom taken as 0.1 Å, the first-order changes of length include −0.03 to +0.07 Å for P–P (2.18 to 2.26 Å long, and changing most at 2.24) and −0.18 to +0.15 Å for Mn–P (2.20 to 2.39 Å long, and changing most at 2.32).", "For the three strongest lines, the sites with at least 15% of the kinetic energy are: Mn1 (44%) and P1 (23%) in the A′ line at 374 cm⁻¹; Mn1 (48%) and P4 (20%) in the A′ line at 358 cm⁻¹; P7 (35%) and P5 (19%) in the A″ line at 491 cm⁻¹. An element's sites are numbered in the structure's order.", "With a least direct gap of only 0.76 eV in r²SCAN, the Raman strengths are rough, and in our test a gap of 1.2 eV gave ZnO the wrong strongest line. They grow fast as a gap narrows, so any error in the gap shows in them, and a laser of 2.33 eV that is near the real gap, or above it, gives other strengths, by resonance.", "The remaining notes are on the crystal's structure and ground state.", "At its size, the gap in r²SCAN is typically 20 to 40% too narrow, by our tests, and can be under half the real one."]}, "run_times": {"this_property": ["r²SCAN DFPT Γ-point phonons, permittivity and Born charges with their ground state (20 atoms, 144 k-points, further k-points of its own for the field's response): 8 s on one H100 GPU.", "r²SCAN DFPT Raman tensors and χ⁽²⁾ with their ground state (20 atoms, 75 k-points, 256-point k-mesh for the density and further k-points of its own for the field's response): 9.2 min on 16 vCPUs (Intel Xeon).", "Together these used 2.5 vCPU-hours and 8 s of an H100."]}}